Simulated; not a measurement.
{"formula": "Cr3Ga", "space_group": "Pm-3n", "property": "band gap", "method": {"name": "HSE06, without phonons or spin–orbit coupling", "program": "dft", "known_error": "In our tests HSE06 closed several narrow gaps, of up to 0.3 eV, and an optical one of 0.75 eV. A zero can also be false where the real crystal has a lower symmetry."}, "notes": ["The remaining notes are on the crystal's structure and ground state.", "r²SCAN puts the magnetic metals Cr, Fe and Co too low in energy beside many of their compounds, so one that has been made can seem unstable, most of all where that element is among its competing phases.", "r²SCAN can give a metal moments that are too large, or that the real one lacks, and can choose the wrong order.", "r²SCAN's large moments on Cr made several metals' volumes over 5% too large in our tests."], "caution": "The crystal's structure or ground state is in some doubt; see the notes after the results.", "values": {"band_gap_eV": 0.0}, "structure": {"cell": {"a": 4.859}, "sites": [["Cr", "6c", 0.25, 0, 0.5], ["Ga", "2a", 0, 0, 0]], "relaxed_in": "r²SCAN", "starting_structure": "a measured one from the Crystallography Open Database"}, "ground_state": {"method": "r²SCAN", "program": "dft", "energy_above_hull_meV_per_atom": 66, "band_gap_eV": 0.0, "magnetic_order": "antiferromagnetic"}, "notes_on_the_results": {"notes": ["The remaining notes are on the crystal's structure and ground state.", "Its volume ends 14% larger than in the measured structure from which it began, which is beyond the usual error.", "In its magnetic order, a distortion strains the crystal by up to 0.2% and shifts atoms by up to 0.09 Å, which is averaged out in the structure that is given."]}, "run_times": {"this_property": ["HSE06 single point with band energies (8 atoms, 128 k-points, bands at 4 k-points, spin-polarised): 80 s on 16 vCPUs (AMD EPYC).", "HSE06 single point (8 atoms, 128 k-points, spin-polarised): 43 s on 16 vCPUs (AMD EPYC).", "Together these used 33 vCPU-minutes."]}}